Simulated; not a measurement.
{"formula": "La2MgZn4Ga3", "space_group": "P-4m2", "property": "electric field gradients and quadrupole couplings", "method": {"name": "r²SCAN", "program": "dft", "known_error": "In our tests on 74 crystals, 83 quadrupole couplings of various elements lay typically 10% from the measured ones, and within 25% four times in five, though small ones can be far off."}, "notes": ["The gradients are for atoms at rest. Vzz is the tensor's principal value of largest size. A coupling is the size of eQVzz/h, for the isotope's tabulated quadrupole moment Q (Stone, IAEA, INDC(NDS)-0833, 2021). A site's number counts its element's sites in the structure's order.", "At La, Mg, Zn1, Zn2 and Zn3, a coarser mesh of k-points may change the gradient by up to a quarter, or by 0.04 × 10²¹ V/m² where it is small."], "caution": "Some of these results are doubtful; see the notes after them.", "values": {"sites": {"La": {"Vzz_1e21_V_per_m2": 7.54, "asymmetry": 0.67, "isotope": "139La", "quadrupole_coupling_size_MHz": 37.6, "highest_NQR_line_MHz": 7.66}, "Mg": {"Vzz_1e21_V_per_m2": -1.17, "asymmetry": 0.0, "isotope": "25Mg", "quadrupole_coupling_size_MHz": 5.61, "highest_NQR_line_MHz": 1.68}, "Zn1": {"Vzz_1e21_V_per_m2": -3.51, "asymmetry": 0.0, "isotope": "67Zn", "quadrupole_coupling_size_MHz": 10.4, "highest_NQR_line_MHz": 3.11}, "Zn2": {"Vzz_1e21_V_per_m2": -3.21, "asymmetry": 0.0, "isotope": "67Zn", "quadrupole_coupling_size_MHz": 9.48, "highest_NQR_line_MHz": 2.84}, "Zn3": {"Vzz_1e21_V_per_m2": 0.33, "asymmetry": 0.12, "isotope": "67Zn", "quadrupole_coupling_size_MHz": 0.977, "highest_NQR_line_MHz": 0.292}, "Ga1": {"Vzz_1e21_V_per_m2": -2.55, "asymmetry": 0.0, "Vzz_axis": "along c", "isotope": "69Ga", "quadrupole_coupling_size_MHz": 10.5, "highest_NQR_line_MHz": 5.27}, "Ga2": {"Vzz_1e21_V_per_m2": 1.55, "asymmetry": 0.17, "Vzz_axis": "along c (towards a neighbouring Zn)", "isotope": "69Ga", "quadrupole_coupling_size_MHz": 6.42, "highest_NQR_line_MHz": 3.23}}}, "structure": {"cell": {"a": 4.322, "c": 10.789}, "sites": [["La", "2g", 0, 0.5, 0.2637], ["Mg", "1a", 0, 0, 0], ["Zn", "1c", 0.5, 0.5, 0.5], ["Zn", "1d", 0, 0, 0.5], ["Zn", "2g", 0, 0.5, 0.8587], ["Ga", "1b", 0.5, 0.5, 0], ["Ga", "2g", 0, 0.5, 0.6295]], "relaxed_in": "r²SCAN", "starting_structure": "a calculated one from the Alexandria database"}, "ground_state": {"method": "r²SCAN", "program": "dft", "energy_above_hull_meV_per_atom": 8, "magnetic_order": "none"}, "notes_on_the_results": {"notes": ["At Ga1, a coarser mesh of k-points changes the gradient by 6%.", "By Löwdin's projections, Ga1's p orbital along the axis of Vzz holds 1.05 electrons, and the two across it 1.09 each on average; Ga2's p orbital along the axis of Vzz holds 1.03 electrons, and the two across it 1.03 each on average. These counts move charge from anions to cations, so they compare only between sites with like neighbours, and to about 0.03 electron. In our tests an imbalance of under 0.2 electron followed the gradient poorly."]}, "run_times": {"this_property": ["r²SCAN single point with electric field gradients, 2 runs (10 atoms): 12 s (968 k-points) and 28 s (1,960 k-points) on 16 vCPUs (AMD EPYC).", "r²SCAN single point (10 atoms, 432 k-points): 42 s on 4 vCPUs (AMD EPYC).", "Together these used 13 vCPU-minutes."]}}